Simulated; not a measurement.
{"formula": "Er2V2O7", "space_group": "Fd-3m", "property": "Bader charges", "method": {"name": "r²SCAN+U (U = 1 eV on V), with Bader's analysis of the density", "program": "our DFT code", "known_error": "In our tests on ten compounds of lanthanides with 4f in the core, our DFT code's charge on the lanthanide was 0.03 to 0.08 e higher than VASP's, and no other element's differed by more."}, "notes": ["Sites are numbered by element in the order of the structure's list, and are given only where an element's atoms differ by 0.05 e or more.", "A Bader charge is not an oxidation state: in a salt it's usually smaller, and in an alloy it also counts how the atoms share the space.", "Our own script averages the atoms' charges, and gives any maximum of the density on a bond between two like atoms of a non-metal or metalloid to those atoms.", "The remaining notes are on the crystal's structure and ground state.", "Er is calculated as trivalent, with its 4f electrons held in the core, so their moment and levels are left out. Its PAW file is pslibrary's, regenerated with an added f projector that was set by agreement with VASP.", "r²SCAN+U can choose the wrong magnetic order, or give one to a crystal that really has none.", "A U can give moments to a compound with one d electron that really has none, as it does the metal SrVO₃, and VO₂, whose ions really pair."], "caution": "The crystal's structure or ground state is in some doubt; see the notes after the results.", "values": {"mean_charges_e": {"Er": 2.23, "V": 2.26, "O": -1.28}, "charges_of_unlike_sites_e": {"O1": -1.42, "O2": -1.26}, "mean_basin_volumes_Å3": {"Er": 12.2, "V": 6.9, "O": 12.1}}, "structure": {"origin_choice": 2, "cell": {"a": 9.935}, "sites": [["Er", "16c", 0, 0, 0], ["V", "16d", 0.5, 0.5, 0.5], ["O", "8a", 0.125, 0.125, 0.125], ["O", "48f", 0.4184, 0.125, 0.125]], "relaxed_in": "r²SCAN+U (U = 1 eV on V)", "starting_structure": "a calculated one from the Materials Project"}, "ground_state": {"method": "r²SCAN+U", "program": "our DFT code", "energy_above_hull_meV_per_atom": 37, "magnetic_order_without_4f_moments": "ferromagnetic"}, "notes_on_the_results": {"notes": ["The remaining notes are on the crystal's structure and ground state.", "Learned potentials relaxed some other structures of this formula and put them higher, and DFT didn't calculate them, so one may still be lower."]}, "run_times": {"this_property": ["Our DFT code, r²SCAN+U single point with Bader charges (22 atoms, 6×6×6 k-mesh, spin-polarised): 49 s on 4 vCPUs (AMD EPYC)."]}}